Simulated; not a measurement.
{"formula": "CaNi9Si3", "space_group": "C2/m", "property": "relaxed structure and formation energy", "method": {"name": "r²SCAN", "program": "dft", "known_error": "On alloys and other crystals with few anions or none in our tests, it missed measured formation enthalpies by 0.05 eV per atom and volumes by 1.5% on average. Its competing phases and elements may have used any of our builds. Put on one zero, their energies agreed within 0.13 meV per atom in nine of ten, but about one magnetic run in fifty ended in another state."}, "notes": ["A learned potential took the relaxation's first steps, and DFT finished it. No distortion of lower symmetry was looked for, except any that an order of spins or orbitals brings, so the crystal may be unstable against one.", "The hull is built from a list of measured and predicted phases of these elements, in the same method. Most of those were relaxed by a learned potential and then loosely by DFT, which in a few left the potential's cell as it was.", "In our tests the cohesive energies of 22 transition metals missed by 0.4 eV per atom on average, and a compound carries its elements' errors in proportion.", "The states at the Fermi level are averaged over about 0.1 eV.", "A label such as Ni1 counts that element's sites, in the structure's order.", "The formation energy is relative to fcc Ca, ferromagnetic fcc Ni and diamond Si.", "Our list of phases has no other structure of this formula, so none was compared."], "values": {"formation_energy_eV_per_atom": -0.373, "energy_above_hull_meV_per_atom": 73, "cohesive_energy_eV_per_atom": 4.83, "band_gap_eV": 0.0, "states_at_fermi_level_per_eV_per_atom": 0.53, "unenhanced_sommerfeld_coefficient_mJ_per_K2_per_mol_of_atoms": 1.26, "density_g_per_cm3": 7.08, "volume_Å3_per_atom": 11.77, "magnetic_order": "none", "dimensions_of_bonding": 3, "is_polar": false, "nearest_neighbours_Å": {"Ni–Si": 2.31, "Ca–Ni": 2.81}, "neighbours": {"Ca": "14 Ni at 2.81 to 3.02 Å and 6 Si (2 at 3.09 and 4 at 3.11 Å)", "Ni1": "2 Si at 2.37 Å, 8 Ni (4 at 2.40 and 4 at 2.48 Å) and 2 Ca at 3.02 Å", "Ni2": "3 Si (1 at 2.31 and 2 at 2.33 Å), 7 Ni at 2.40 to 2.64 Å and 2 Ca at 2.99 and 3.00 Å", "Ni3": "3 Si (2 at 2.41 and 1 at 2.56 Å), 9 Ni at 2.42 to 2.89 Å and 1 Ca at 2.81 Å", "Si1": "10 Ni (4 at 2.31, 2 at 2.37 and 4 at 2.56 Å) and 2 Ca at 3.09 Å [icosahedron]", "Si2": "8 Ni (4 at 2.33 and 4 at 2.41 Å), 2 Si at 2.37 Å and 2 Ca at 3.11 Å [icosahedron]"}, "lowest_mixture_of_other_formulas": [{"formula": "Ni3Si", "space_group": "Pm-3m", "share_of_atoms": 0.423, "formation_energy_eV_per_atom": -0.437, "structure_is_from": "the Materials Project"}, {"formula": "Ca2Ni7Si3", "space_group": "Cm", "share_of_atoms": 0.346, "formation_energy_eV_per_atom": -0.518, "structure_is_from": "our own calculations"}, {"formula": "CaNi9Si2", "space_group": "I4_1/amd", "share_of_atoms": 0.231, "formation_energy_eV_per_atom": -0.355, "structure_is_from": "OQMD"}], "energy_above_that_mixture_meV_per_atom": 73}, "structure": {"cell": {"a": 4.736, "b": 11.492, "c": 6.037, "beta": 111.32}, "sites": [["Ca", "2a", 0, 0, 0], ["Ni", "2c", 0, 0, 0.5], ["Ni", "8j", 0.104, 0.385, 0.2259], ["Ni", "8j", 0.1588, 0.1779, 0.3438], ["Si", "2d", 0, 0.5, 0.5], ["Si", "4e", 0.25, 0.25, 0]], "relaxed_in": "r²SCAN", "before_relaxation": {"source": "a calculated one from the Alexandria database", "space_group": "C2/m", "cell": {"a": 4.783, "b": 11.617, "c": 6.101, "beta": 111.27}, "sites": [["Ca", "2a", 0, 0, 0], ["Ni", "2c", 0, 0, 0.5], ["Ni", "8j", 0.1028, 0.3856, 0.2249], ["Ni", "8j", 0.1582, 0.178, 0.3429], ["Si", "2d", 0, 0.5, 0.5], ["Si", "4e", 0.25, 0.25, 0]]}}, "notes_on_the_results": {"notes": ["The relaxed crystal is itself among the listed phases, one from Alexandria.", "No lower state came from starting with parallel or opposed spins."]}, "run_times": {"relaxation_and_ground_state": ["The learned potential PET-OMat, first guess at the structure, which DFT may not use (13 atoms): 12 s on 4 vCPUs (Intel Xeon).", "r²SCAN single point, 2 runs (13 atoms): 14 s (240 k-points, light settings) and 23 s (80 k-points, spin-polarised) on 4 vCPUs (AMD EPYC).", "r²SCAN single point, 10 runs (13 atoms): from 10 s to 18 s (both of those: 240 k-points, spin-polarised, light settings) on 16 vCPUs (AMD EPYC), summing to 2.4 min.", "r²SCAN relaxation (13 atoms, 288 k-points, 6 steps): 18 s on 16 vCPUs (AMD EPYC).", "r²SCAN single point with band energies (13 atoms, 375 k-points, bands at 438 k-points): 23 s on 16 vCPUs (AMD EPYC).", "Together these used 53 vCPU-minutes."]}}